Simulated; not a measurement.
{"formula": "Zr3IrN", "space_group": "Cmcm", "property": "Mössbauer parameters", "of": {"nucleus": "193Ir"}, "method": {"name": "r²SCAN", "program": "dft", "known_error": "These runs use's own PAW data, which differ from the ground state's."}, "notes": ["Spin–orbit coupling is left out, which can move the gradients at and beside Ir. In our tests it moved some heavy elements' by next to nothing, and Bi's in Bi₂Se₃ by over half."], "values": {"sites": {"Ir": {"isomer_shift_mm_per_s": 2.13, "quadrupole_splitting_mm_per_s": 5.84, "Vzz_1e21_V_per_m2": 35.7, "asymmetry": 0.62, "Vzz_axis": "along a"}}}, "structure": {"cell": {"a": 3.302, "b": 11.561, "c": 8.875}, "sites": [["Zr", "4c", 0, 0.0568, 0.25], ["Zr", "8f", 0, 0.3699, 0.0582], ["Ir", "4c", 0, 0.7464, 0.25], ["N", "4a", 0, 0, 0]], "relaxed_in": "r²SCAN", "starting_structure": "a calculated one from the Alexandria database"}, "ground_state": {"method": "r²SCAN", "program": "dft", "energy_above_hull_meV_per_atom": 0, "magnetic_order": "none"}, "notes_on_the_results": {"notes": ["The parameters are for atoms at rest. Velocities are for the γ ray of 73 keV. The splitting has the sign of eQVzz, for the ground level's tabulated quadrupole moment Q of +751 mb (Stone, IAEA, INDC(NDS)-0833, 2021).", "By Löwdin's projections in the DFT code, Ir's d orbitals hold 7.95 electrons, and dxy + dx²−y² − (dxz + dyz)/2 − dz² is +0.02, with z along the axis of Vzz. These counts move charge from anions to cations, so they compare only between sites with like neighbours, and to about 0.03 electron. A positive imbalance makes Vzz more positive, but uneven p orbitals, which aren't counted, often outweigh it.", "The isomer shift is against Ir metal, from the density at the nucleus by a straight line that is fitted to the measured shifts of 7 sites. So few sites make the known error itself unsure, and five of them are complex ions, which we calculated in salts of our own choice."]}, "run_times": {"this_property": ["r²SCAN single point with electric field gradients (10 atoms, 2,430 k-points): 3.6 min on 4 vCPUs (Intel Xeon).", "r²SCAN single point with electric field gradients on a coarser k-mesh as a check (10 atoms, 1,176 k-points): 74 s on 4 vCPUs (Intel Xeon).", "r²SCAN single point (10 atoms, 600 k-points): 34 s on 4 vCPUs (AMD EPYC).", "Together these used 21 vCPU-minutes."]}}